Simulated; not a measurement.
{"film": "Rh", "face": "Rh(111)", "precursor": "[RhCl(CO)2]2", "co_reactants": ["HCHO"], "about": "A calculated cycle of thermal atomic layer deposition (ALD), in growth on one face of the film itself, so it says nothing of nucleation on another material. Its values are calculated, and use a measurement only where they say so. The precursor and the process may never have been tried, and volatility wasn't calculated. * marks an adsorbed species, (g) a gas and (s) a solid. Formulas show which atoms are joined, and no multiple bonds.", "caveat": "In rev-vdW-DF2's tests of this slab with Cl, CO and an adatom, a finer k-mesh than the energies' moved an energy of adsorption by up to 0.01 eV (0.6%), a wider cell (where the site was the same) by 0.04 eV (2.1%), and more held layers by 0.06 eV (3.0%), where the percentages are of those energies' mean size. The clean slab has no moment in rev-vdW-DF2, but r²SCAN+rVV10 has a magnetic state that is 3 meV an atom lower, which isn't used.", "series": ["Thermal ALD on Rh(111) with HCHO, in which the metal's precursor changes", "Thermal ALD on Rh(111) from [RhCl(CO)2]2, in which the co-reactant changes", "Thermal ALD from [RhCl(CO)2]2 and HCHO, in which the film or its face changes"], "conditions": "[RhCl(CO)2]2 at 10 Pa for 2 s, then HCHO at 100 Pa for 10 s, each followed by 5 s in vacuum. Single RhCl(CO)2 units are in equilibrium with larger molecules, which are taken to land as such units with no barrier.", "method": {"slab": "The slab was cut from the crystal at rev-vdW-DF2's lattice (a = 3.811 Å), and is 6.6 Å thick, with its lowest 50% of atoms held.", "dft": "Plane-wave PAW DFT in our DFT code. Each adsorbed fragment and each step was calculated alone on a slab about 11 to 14 Å wide. Learned potentials proposed poses and paths, and rev-vdW-DF2 gave the structures and the adsorbates' harmonic vibrations. r²SCAN+rVV10, optB88-vdW and RPBE are single points on those. optB88-vdW is close kin to rev-vdW-DF2, so their agreement shows little. RPBE has no dispersion, and can leave a molecule unbound on those structures, which acts as a false barrier to its landing, so its kinetics means little for bulky precursors.", "network": "The steps were listed by rule: the loss of each ligand, the scissions of small fragments, chosen transfers of H and of ligands, and the ways to volatile products. A step outside that list may be faster. A metal complex or silane that any of our cycles doses is taken only in the pose in which it lands, even where a step makes it on the face. Some have a form that is lower by 0.2 to about 2 eV, so such a step can be far too slow. No step here joins C* to C2*, which can matter. ", "rates": "Harmonic transition-state theory, on the adsorbates' own modes less a saddle's lowest, with those under 50 cm⁻¹ raised to that, and ideal gases with their full entropy. There's no tunnelling, and equivalent paths count once. Diffusion and a molecule's landing in its adsorbed state are assumed to have no barrier. An atom joins or leaves a solid, with no barrier, as a bare adatom. On a flat face a lone one usually lies well above the solid, so the last ligand may leave more easily at a real step or island. A metal atom can also do so with one of the face's O, as at a kink, and in a further run with one halogen. Either can give etching, which may or may not be real. Where DFT's layers of a compound film's own elements, or of Al or Zn, gather into islands, atoms also pass straight between those and the solids, which can speed etching as well as growth, though a step's values are a lone adatom's. Other atoms first have to leave theirs.", "simulation": "Our own mean-field rate equations, with 15 sites a nm² and nothing fitted to measurements, ran from the clean face for up to 100 cycles. Residues can go on building up for thousands, so even a growth that isn't marked as still changing may later fall, or stop. By-products never return, one with a metal, Si or B but no C or H leaves no faster than its vapour pressure in that functional allows (where it isn't also a reactant, and the calculated solids and 100 Pa of O2 can make it up; RPBE's is often many powers of ten above the others', and can give false etching), and the face keeps its structure. In a cycle, residues stay on top and block the face, and a solid that their chemical potentials favour is only noted. The precursor was also run by itself, on the steps that all its cycles on this face share, and once more with its metal's carbides, nitrides, oxides and phosphides free to grow and one atomic layer of the film within reach. Any carbon of its own can also become graphite, with no barrier, in a third such run, and in no other. In those three its own O, and its N except on a nitride, are crowded as its other fragments are. No other solid has a surface of its own, so the model can miss the growth of an oxide that ends a real window. The cycles ended sooner only where they repeated exactly, or were very slow to integrate. Any others are marked as still changing if their deposit varied by over 5% plus 0.005 atoms a nm² in the last 30, unless they swing. A swing's mean can depend on the time steps. Bare foreign adatoms that are under 1e-20 a site name no solid, unless the face also holds islands of them, or bare carbon chains. A gas whose solids weren't calculated is assumed to have another halide's vapour pressure: RhCl3 takes RhI3's. In rev-vdW-DF2 at 300 °C, 37 pairs of one metal's like chlorides, bromides and iodides, of which at least one was under 100 Pa, differed by a mean 0.8 powers of ten (6% of the free energy of vaporisation), and Mo's and Rh's fluorides by up to 4.", "crowding": "A fragment's binding weakens as in DFT's layers of it, or of one with the same two or more atoms other than H, and steeply beyond the densest, which a small cell can make too sharp for a large ligand. Any other, and NH3, is raised by the layer's spreading pressure times its van der Waals footprint, and if it's volatile by at most its binding. Any attraction in DFT's layers is left out, unless single atoms gather into islands. A gas with a calculated vapour pressure counts as volatile above 1e-4 Pa, a sharp switch that can itself start or stop the growth. Only this cycle's own layers lend their curves, so another cycle on this face may crowd the same fragment differently. A molecule that may lie on top of the layer takes almost no room, so one that evaporates slowly can pile up past a layer. A metal complex's saddle is raised as its reactants are, and any other by the mean of its two sides. There are no hydrogen bonds between unlike species, so NH3 and H2O are hindered too much. In 5678 of our rev-vdW-DF2 calculations of a fragment or a saddle in a layer of another, made after this rule was chosen, the mean rise was 0.52 eV, and 0.80 eV by this rule, whose mean error was 0.50 eV (77% of the rises' mean size). 40% of those layers were of O, CO, Cl or F, and 75% on pure metals. A full layer can jam, since a step's products need their whole size in it, which can give a false lack of growth. Growth can be very sensitive to those sizes: making one residue 7% smaller cut one cycle's a hundredfold, and giving fragments that differ only in H their own sizes, in place of one, moved some onsets by over 200 K, in several functionals alike. The model also assumes that H crowds only H, that bare metal atoms crowd only each other, that a co-reactant's own O, N, halogen, Si, B, Al or Zn species crowd only each other (but for O beside a halide or oxide precursor), and that all the rest crowd each other. In DFT's layers those groups do crowd each other. The assumption stands in for a real layer's defects and for reactions on top of it, so the groups' amounts can add up to more than a real face holds. One further run has a single group."}, "checks_against_measurements": ["This model missed our pass mark against published processes (70% of each outcome right, and temperatures within 50 K, better than guessing their median and 75% in order). So did an earlier version, whose cases guided its changes. It ran at its own doses, on flat faces, and is fitted to no case, but wasn't built blind to any. Growth counted, self-limited or not, at any temperature that the paper tried, unless one foreign solid stayed favoured. The figures are rev-vdW-DF2's. Its new cases are too few for a pass. Of 6 processes that grew the metal, it grew it in 3, but all of those are just old cases with one more dose. In 6 that grew an oxide or a nitride, it grew no metal, but nothing else either. For 7 precursors, its temperatures of decomposition were a mean 219 K from the published ones (42% of the absolute temperature; +162 K with its sign), or 120 K (23%; +40 K) if their carbon can become graphite, against 85 K for guessing their median. Many of the published ones are only upper bounds, and one is disputed. On the old cases, which are no test of the changes, it grew the metal in 19 of the 24 that did (RPBE in 4, and rev-vdW-DF2 in 2 if every adsorbate crowds every other), and wrongly in 3 of the 11 that didn't. It was off by 78 K (16%; +58 K) in 18 lowest reported temperatures of growth, against 47 K for guessing, and by 267 K (50%; +255 K) in 8 of decomposition, or 126 K (24%; +37 K) with graphite, against 86 K. Temperatures outside 50 to 650 °C count as those ends, and without graphite 9 of the 15 precursors didn't decompose below 650 °C. Most of the processes that grew the metal burn the ligands of Ru, Rh or Ir, and none confirms the model's growth from a chloride, or of a silicide or an aluminide.", "Against the tabulated enthalpies of 26 whole reactions of 12 precursors (halides, carbonyls and RuO₄), for each molecule of precursor, the mean absolute error was 1.57 eV (47% of the mean size) in rev-vdW-DF2, 1.59 (47%) in r²SCAN+rVV10, 1.94 (57%) in optB88-vdW and 1.76 (52%) in RPBE. Every one was too far uphill in every method, so the methods' spread doesn't show this error. VASP repeated three of them in all but RPBE, and was a further 0.05 to 0.36 eV uphill (2% to 13% of the error). In rev-vdW-DF2, 93 differences between them of over 0.3 eV (5.1 on average) were 15% off, and 95% had the right sign. So rev-vdW-DF2 missed our pass mark (0.5 eV and 15%). For 3 that burn two precursors' ligands, the mean absolute error was 5.53 eV (8.9% of the mean size) in rev-vdW-DF2, 4.46 (7.1%) in r²SCAN+rVV10, 5.67 (9.1%) in optB88-vdW and 4.88 (7.8%) in RPBE. So rev-vdW-DF2 missed our pass mark (the same).", "Against 15 barriers of small molecules on Ru, Rh, Ir and NiAl, derived from measurements (three are those of functionals that match molecular beams, one of them RPBE), the mean absolute error was 0.41 eV (46% of the mean size) in rev-vdW-DF2, 0.50 (55%) in r²SCAN+rVV10, 0.35 (39%) in optB88-vdW and 0.16 (18%) in RPBE. On average rev-vdW-DF2 put the 7 from the gas 0.56 eV (77%) too low, the 5 splittings on the surface 0.29 eV (31%) too low and the 3 recombinations 0.28 eV (22%) too high. In rev-vdW-DF2, 29 differences between them of over 0.2 eV (0.87 on average) were 58% off, and 86% had the right sign. So rev-vdW-DF2 missed our pass mark (0.2 eV and 25%, with differences under 50% off and 85% right in sign). RPBE met it. Trends between faces are barely tested. No measured case had a halogen, a precursor or a large ligand, or was on Mo or a silicide.", "Against 9 binding energies of H, O and small molecules on Ru, Rh and Ir, derived from measurements, the mean absolute error was 0.33 eV (29% of the mean size) in rev-vdW-DF2, 0.49 (43%) in r²SCAN+rVV10, 0.33 (29%) in optB88-vdW and 0.29 (25%) in RPBE. In rev-vdW-DF2, all of them were too strong. RPBE's error is mostly that of NH₃ and two alkanes, which it binds too weakly or not at all. In rev-vdW-DF2, 7 differences between them of over 0.2 eV (0.61 on average) were 25% off, and 100% had the right sign. So rev-vdW-DF2 missed our pass mark (0.2 eV and 25%, with differences under 50% off and 85% right in sign). Trends between faces are barely tested. No measured case had a halogen, a precursor or a large ligand, or was on Mo or a compound."], "this_network": {"fragments": 44, "steps": {"with a saddle": 64, "with no saddle on their lowest proposed path": 3, "with an estimated top": 2, "dropped, since a fragment of theirs falls apart by itself": 1}, "layers": 11}, "how_steps_are_given": "Each functional's list is the reaction energy and the barrier (electronic, in eV), and log10 of the rate constant per second at 200, 300 and 400 °C. All are for the bare face, and count from reactants that lie apart, so crowding changes them. A rate is the constant times each reactant's coverage, and a landing's is for one site at its dose's pressure. The bonds and the prefactor are rev-vdW-DF2's, and the prefactor goes with the electronic barrier at 300 °C. The lists of fastest steps rank only scissions, chosen transfers and desorption, and not additions or most other reverse steps, which may be faster.", "cycle": {"simulation": "rev-vdW-DF2's at 200 °C", "outcome": "self-limited growth", "its last cycle's balance for each Rh atom, to two figures, without traces but with side reactions, which an endless supply of gas can make huge": "0.51 [RhCl(CO)2]2(g) + 3500 HCHO(g) → Rh(s) + 3500 CO(g) + 3500 H2(g) + HCl(g)", "route": "One closed route along that cycle's net flows, for one unit of Rh. Others run beside it, so its net reaction needn't be the balance.", "net": {"reaction": "1/2 [RhCl(CO)2]2(g) + HCHO(g) → Rh(s) + 3 CO(g) + 1/2 H2(g) + HCl(g)", "electronic energy, and free energy at 200, 300 and 400 °C with each gas at 1 bar, in eV": {"rev-vdW-DF2": [2.08, -0.15, -0.56, -0.96], "r²SCAN+rVV10": [2.27, 0.04, -0.36, -0.76], "optB88-vdW": [2.06, -0.17, -0.58, -0.98], "RPBE": [2.05, -0.18, -0.58, -0.98]}, "agreement": "The functionals agree on the sign at 300 °C, where they differ by up to 0.22 eV, or 42% of its mean size.", "by_other_methods": {"about": "Enthalpy at 298 K, partly from measurement. The gases and the solid's free atoms are in each method, in Gaussians, with rev-vdW-DF2's vibrations. The atoms condense by their elements' measured enthalpies of sublimation (CRC Handbook, 2000), and a compound forms from its elements in rev-vdW-DF2. It has no spin–orbit coupling, whose lowering of a heavy atom would put deposition further downhill. No rate or simulation uses it. Against the tabulated enthalpies of 12 reductions of gaseous halides and oxides by H₂, the mean absolute error was 0.46 eV (20% of the mean size) in ωB97M-V, 0.55 (23%) in ωB97M(2) and 0.35 (15%) in CCSD(T). So ωB97M-V missed our pass mark (0.5 eV and 15%). On the 26 reactions by which the slabs' methods were checked, the mean absolute error was 0.72 eV (21% of the mean size) in ωB97M-V, 0.85 (25%) in ωB97M(2) and 0.32 (9.4%) in CCSD(T). On the 3 that burn ligands, the mean absolute error was 1.68 eV (2.7% of the mean size) in ωB97M-V, 1.68 (2.7%) in ωB97M(2) and 0.32 (2.1%) in CCSD(T) (on the 1 that gave a value). No scored case had Rh or Ir.", "enthalpy_at_25_°C_eV": {"ωB97M-V": 0.59, "ωB97M(2)": 1.15}}}, "doses": [{"dose": "[RhCl(CO)2]2", "sum": "3/4 [RhCl(CO)2]2(g) → Rh(s) + 1/2 RhCl3* + 3 CO(g)", "steps": [{"step": "[RhCl(CO)2]2(g) → 2 RhCl(CO)2*", "times": "3/4", "rev-vdW-DF2": [-4.76, 0.0, 3.6, 3.6, 3.5], "r²SCAN+rVV10": [-5.65, 0.0, 3.6, 3.6, 3.5], "optB88-vdW": [-4.65, 0.0, 3.6, 3.6, 3.5], "RPBE": [-2.03, 0.0, 3.6, 3.5, 2.6]}, {"step": "RhCl(CO)2* → RhCl(CO)* + CO*", "times": "3/2", "rev-vdW-DF2": [-0.39, 0.29, 10.1, 10.6, 11.0], "r²SCAN+rVV10": [-0.37, 0.31, 9.8, 10.4, 10.8], "optB88-vdW": [-0.37, 0.27, 10.2, 10.7, 11.1], "RPBE": [-0.46, 0.26, 10.4, 10.9, 11.2], "bonds_at_the_saddle": "Rh–C 2.51 Å", "log10_prefactor": 13.1}, {"step": "RhCl(CO)* → RhCl* + CO*", "times": "3/2", "rev-vdW-DF2": [0.47, 0.49, 7.5, 8.4, 9.0], "r²SCAN+rVV10": [0.51, 0.51, 7.3, 8.2, 8.9], "optB88-vdW": [0.5, 0.53, 7.1, 8.1, 8.7], "RPBE": [0.54, 0.63, 6.1, 7.2, 8.0], "bonds_at_the_saddle": "Rh–O 2.75 Å", "log10_prefactor": 12.7}, {"step": "RhCl* → Rh* + Cl*", "rev-vdW-DF2": [-0.02, 0.23, 10.1, 10.5, 10.8], "r²SCAN+rVV10": [-0.03, 0.24, 10.0, 10.4, 10.8], "optB88-vdW": [0.03, 0.26, 9.7, 10.2, 10.6], "RPBE": [0.07, 0.32, 9.2, 9.7, 10.2], "bonds_at_the_saddle": "Rh–Cl 2.86 Å", "log10_prefactor": 12.5}, {"step": "RhCl* + Cl* → RhCl2*", "times": "1/2", "rev-vdW-DF2": [-0.17, 0.15, 11.1, 11.4, 11.6], "r²SCAN+rVV10": [-0.16, 0.16, 11.0, 11.3, 11.5], "optB88-vdW": [-0.18, 0.13, 11.3, 11.6, 11.7], "RPBE": [-0.17, 0.12, 11.5, 11.7, 11.8], "bonds_at_the_saddle": "Rh–Cl 3.07 Å", "log10_prefactor": 12.7}, {"step": "RhCl2* + Cl* → RhCl3*, with no saddle by assumption", "times": "1/2", "note": "Many starts of RhCl3* fell apart as they relaxed on the learned potential PET-MAD, so the simulation lets it split and rejoin with no saddle, beside any path that has one. DFT didn't test that.", "reaction_energy_eV": {"rev-vdW-DF2": 0.32, "r²SCAN+rVV10": 0.42, "optB88-vdW": 0.25, "RPBE": 0.26}}, {"step": "CO* → CO(g)", "times": "3", "rev-vdW-DF2": [2.1, 2.1, -5.7, -1.9, 0.7], "r²SCAN+rVV10": [2.3, 2.3, -7.8, -3.7, -0.8], "optB88-vdW": [2.0, 2.0, -4.6, -1.0, 1.5], "RPBE": [1.58, 1.58, -0.2, 2.7, 4.6], "log10_prefactor": 16.6}, {"step": "Rh* → Rh(s)", "reaction_energy_eV": {"rev-vdW-DF2": -1.55, "r²SCAN+rVV10": -1.62, "optB88-vdW": -1.47, "RPBE": -1.36}}]}, {"dose": "HCHO", "sum": "1/2 RhCl3* + HCHO(g) → 1/4 [RhCl(CO)2]2(g) + 1/2 H2(g) + HCl(g)", "steps": [{"step": "RhCl3* → RhCl2* + Cl*, with no saddle by assumption", "times": "1/2", "note": "Many starts of RhCl3* fell apart as they relaxed on the learned potential PET-MAD, so the simulation lets it split and rejoin with no saddle, beside any path that has one. DFT didn't test that.", "reaction_energy_eV": {"rev-vdW-DF2": -0.32, "r²SCAN+rVV10": -0.42, "optB88-vdW": -0.25, "RPBE": -0.26}}, {"step": "RhCl2* → RhCl* + Cl*", "times": "1/2", "rev-vdW-DF2": [0.17, 0.32, 9.2, 9.8, 10.2], "r²SCAN+rVV10": [0.16, 0.32, 9.2, 9.8, 10.2], "optB88-vdW": [0.18, 0.31, 9.3, 9.9, 10.3], "RPBE": [0.17, 0.29, 9.5, 10.1, 10.5], "bonds_at_the_saddle": "Rh–Cl 3.07 Å", "log10_prefactor": 12.6}, {"step": "HCHO(g) → HCHO*", "rev-vdW-DF2": [-1.13, 0.0, 5.2, 5.1, 5.1], "r²SCAN+rVV10": [-1.4, 0.0, 5.2, 5.1, 5.1], "optB88-vdW": [-1.11, 0.0, 5.2, 5.1, 5.1], "RPBE": [-0.34, 0.0, 3.7, 3.3, 3.1]}, {"step": "HCHO* → HCO* + H*", "rev-vdW-DF2": [-0.52, 0.13, 13.0, 13.0, 13.1], "r²SCAN+rVV10": [-0.57, 0.11, 13.0, 13.1, 13.1], "optB88-vdW": [-0.43, 0.22, 12.1, 12.3, 12.5], "RPBE": [-0.49, 0.14, 13.0, 13.0, 13.1], "bonds_at_the_saddle": "C–H 1.40 Å", "log10_prefactor": 14.2}, {"step": "HCO* → CO* + H*", "rev-vdW-DF2": [-1.08, 0.34, 10.3, 10.8, 11.2], "r²SCAN+rVV10": [-1.15, 0.31, 10.7, 11.2, 11.5], "optB88-vdW": [-1.01, 0.39, 9.8, 10.4, 10.9], "RPBE": [-1.15, 0.35, 10.2, 10.8, 11.2], "bonds_at_the_saddle": "C–H 1.19 Å", "log10_prefactor": 13.9}, {"step": "RhCl* + CO* → RhCl(CO)*", "times": "1/2", "rev-vdW-DF2": [-0.47, 0.02, 12.2, 12.2, 12.2], "r²SCAN+rVV10": [-0.51, 0.0, 12.4, 12.4, 12.4], "optB88-vdW": [-0.5, 0.03, 12.1, 12.2, 12.2], "RPBE": [-0.54, 0.08, 11.5, 11.7, 11.8], "bonds_at_the_saddle": "Rh–O 2.75 Å", "log10_prefactor": 12.4}, {"step": "RhCl(CO)* + CO* → RhCl(CO)2*", "times": "1/2", "rev-vdW-DF2": [0.39, 0.68, 5.9, 7.2, 8.1], "r²SCAN+rVV10": [0.37, 0.68, 5.9, 7.2, 8.1], "optB88-vdW": [0.37, 0.65, 6.2, 7.5, 8.3], "RPBE": [0.46, 0.72, 5.5, 6.9, 7.8], "bonds_at_the_saddle": "Rh–C 2.51 Å", "log10_prefactor": 13.2}, {"step": "2 RhCl(CO)2* → [RhCl(CO)2]2(g)", "times": "1/4", "rev-vdW-DF2": [4.76, 4.76, -31.9, -23.1, -17.0], "r²SCAN+rVV10": [5.65, 5.65, -41.3, -30.8, -23.6], "optB88-vdW": [4.65, 4.65, -30.6, -22.1, -16.1], "RPBE": [2.03, 2.03, -2.8, 0.9, 3.5], "log10_prefactor": 18.8}, {"step": "Cl* + H* → HCl*", "note": "Its lowest proposed path had no saddle. Any further barrier is the height of a pose on that path over the lowest one.", "rev-vdW-DF2": [1.52, 1.52, -1.4, 1.6, 3.7], "r²SCAN+rVV10": [1.73, 1.73, -3.7, -0.3, 2.1], "optB88-vdW": [1.43, 1.44, -0.5, 2.4, 4.4], "RPBE": [1.29, 1.29, 1.1, 3.7, 5.5], "log10_prefactor": 15.0}, {"step": "HCl* → HCl(g)", "rev-vdW-DF2": [0.33, 0.33, 10.6, 11.1, 11.4], "r²SCAN+rVV10": [0.44, 0.44, 9.4, 10.0, 10.5], "optB88-vdW": [0.34, 0.34, 10.5, 10.9, 11.3], "RPBE": [-0.16, 0.0, 13.0, 13.1, 13.1], "log10_prefactor": 13.9}, {"step": "2 H* → H2*", "times": "1/2", "rev-vdW-DF2": [0.57, 0.59, 7.6, 8.9, 9.8], "r²SCAN+rVV10": [0.62, 0.63, 7.1, 8.5, 9.4], "optB88-vdW": [0.53, 0.57, 8.1, 9.3, 10.1], "RPBE": [0.53, 0.55, 8.1, 9.3, 10.1], "bonds_at_the_saddle": "H–H 1.17 Å", "log10_prefactor": 14.1}, {"step": "H2* → H2(g)", "times": "1/2", "rev-vdW-DF2": [0.47, 0.47, 9.4, 10.2, 10.7], "r²SCAN+rVV10": [0.65, 0.65, 7.4, 8.6, 9.3], "optB88-vdW": [0.39, 0.39, 10.3, 10.9, 11.3], "RPBE": [0.22, 0.22, 12.0, 12.3, 12.6], "log10_prefactor": 14.3}]}]}, "competing_reactions": {"fastest_steps_of_each_reactant_and_ligand": {"RhCl(CO)2*": [{"step": "RhCl(CO)2* → RhCl(CO)* + CO*", "values": "as above"}, {"step": "RhCl(CO)2* → Rh(CO)2* + Cl*", "rev-vdW-DF2": [-0.25, 0.23, 10.1, 10.5, 10.8], "r²SCAN+rVV10": [-0.31, 0.25, 9.9, 10.3, 10.7], "optB88-vdW": [-0.15, 0.24, 10.1, 10.5, 10.8], "RPBE": [-0.09, 0.19, 10.5, 10.9, 11.1], "bonds_at_the_saddle": "Rh–Cl 3.29 Å", "log10_prefactor": 12.6}, {"step": "RhCl(CO)2* + H* → Rh(CO)2* + HCl*", "note": "Its lowest proposed path only rose, with no saddle, so the barrier is a lower bound for that path.", "rev-vdW-DF2": [1.27, 0.7], "r²SCAN+rVV10": [1.42, 1.99, -5.5, -1.8, 0.8], "optB88-vdW": [1.28, 1.62, -1.6, 1.5, 3.6], "RPBE": [1.2, 1.36, 1.2, 3.8, 5.5], "log10_prefactor": 15.7}, {"step": "RhCl(CO)2* → RhCl(CO)2(g)", "rev-vdW-DF2": [3.58, 3.58, -19.3, -12.8, -8.3], "r²SCAN+rVV10": [4.14, 4.14, -25.3, -17.7, -12.5], "optB88-vdW": [3.53, 3.53, -18.9, -12.4, -8.0], "RPBE": [1.92, 1.92, -1.7, 1.7, 4.1], "log10_prefactor": 18.6}], "HCHO*": [{"step": "HCHO* → HCO* + H*", "values": "as above"}, {"step": "HCHO* → HCHO(g)", "rev-vdW-DF2": [1.13, 1.13, 6.0, 7.9, 9.3], "r²SCAN+rVV10": [1.4, 1.4, 3.2, 5.6, 7.3], "optB88-vdW": [1.11, 1.11, 6.2, 8.1, 9.4], "RPBE": [0.34, 0.34, 13.0, 13.1, 13.1], "log10_prefactor": 17.9}, {"step": "HCHO* → CH2* + O*", "rev-vdW-DF2": [-0.33, 1.1, 2.1, 4.1, 5.5], "r²SCAN+rVV10": [-0.43, 1.14, 1.7, 3.7, 5.2], "optB88-vdW": [-0.24, 1.08, 2.3, 4.2, 5.6], "RPBE": [-0.23, 1.13, 1.8, 3.9, 5.3], "bonds_at_the_saddle": "C–O 2.04 Å", "log10_prefactor": 13.8}], "CO*": [{"step": "CO* → CO(g)", "values": "as above"}, {"step": "CO* → C* + O*", "rev-vdW-DF2": [0.96, 2.8, -16.9, -11.8, -8.2], "r²SCAN+rVV10": [0.79, 2.83, -17.2, -12.1, -8.4], "optB88-vdW": [1.0, 2.84, -17.4, -12.2, -8.5], "RPBE": [1.24, 3.04, -19.5, -13.9, -10.0], "bonds_at_the_saddle": "C–O 1.86 Å", "log10_prefactor": 12.8}]}, "the_precursor_alone": {"about": "One dose and purge of the precursor on the clean face at 400 °C, in rev-vdW-DF2's simulation.", "gases_given_off_less_taken_up_per_nm2": {"CO(g)": 460, "RhCl(CO)2(g)": -220, "Cl2(g)": 110, "[RhCl(CO)2]2(g)": -4.0, "Cl(g)": 0.0063}, "left_on_each_nm2": {"Cl*": 7.1}, "doubt": "For its gases to leave at 400 °C, the model's crowding has to weaken their binding: Cl2's by at least 2.1 eV. On a real face they may stay, or react in another way.", "one_of_its_routes": "RhCl(CO)2(g) → Rh(s) + 1/2 Cl2(g) + 2 CO(g)", "steps": [{"step": "RhCl(CO)2(g) → RhCl(CO)2*", "rev-vdW-DF2": [-3.58, 0.0, -1.6, 0.5, 2.0], "r²SCAN+rVV10": [-4.14, 0.0, -2.8, -0.5, 1.1], "optB88-vdW": [-3.53, 0.0, -1.8, 0.4, 1.8], "RPBE": [-1.92, 0.0, 1.5, 3.0, 3.6]}, {"step": "RhCl(CO)2* → RhCl(CO)* + CO*", "values": "as above"}, {"step": "RhCl(CO)* → RhCl* + CO*", "values": "as above"}, {"step": "RhCl* → Rh* + Cl*", "values": "as above"}, {"step": "CO* → CO(g)", "times": "2", "values": "as above"}, {"step": "2 Cl* → Cl2(g)", "times": "1/2", "note": "No minimum was found for Cl2*, whose pieces stand for it.", "rev-vdW-DF2": [4.38, 4.38, -30.0, -22.0, -16.4], "r²SCAN+rVV10": [5.01, 5.01, -36.7, -27.6, -21.2], "optB88-vdW": [4.31, 4.31, -29.2, -21.4, -15.9], "RPBE": [3.31, 3.31, -18.7, -12.7, -8.5], "log10_prefactor": 16.4}, {"step": "Rh* → Rh(s)", "values": "as above"}]}, "by_thermodynamics": {"about": "Each reactant's most favourable overall reaction by itself or with the film, whatever its rate, among the calculated solids and this network's gases, by rev-vdW-DF2's free energy at 300 °C.", "[RhCl(CO)2]2": {"reaction": "[RhCl(CO)2]2(g) → 2 Rh(s) + 2 C(s) + 2 CO2(g) + Cl2(g)", "electronic energy, and free energy at 200, 300 and 400 °C with each gas at 1 bar, in eV": {"rev-vdW-DF2": [-0.03, -0.9, -1.07, -1.24], "r²SCAN+rVV10": [0.23, -0.64, -0.81, -0.98], "optB88-vdW": [0.19, -0.68, -0.85, -1.02], "RPBE": [0.94, 0.07, -0.1, -0.27]}, "agreement": "The functionals agree on the sign at 300 °C, where they differ by up to 0.97 eV, or 137% of its mean size."}, "HCHO": {"reaction": "HCHO(g) → 1/2 CO2(g) + 1/2 CH4(g)", "electronic energy, and free energy at 200, 300 and 400 °C with each gas at 1 bar, in eV": {"rev-vdW-DF2": [-1.35, -1.21, -1.19, -1.17], "r²SCAN+rVV10": [-1.45, -1.31, -1.29, -1.28], "optB88-vdW": [-1.33, -1.19, -1.17, -1.15], "RPBE": [-1.36, -1.22, -1.21, -1.19]}, "agreement": "The functionals agree on the sign at 300 °C, where they differ by up to 0.12 eV, or 10% of its mean size."}}, "decomposition_in_the_gas": {"method": "Single points in Gaussian bases in our DFT code, on PBE0-D3(BJ) structures, for the single steps that a search with the learned potential OrbMol-v2 found likeliest. Saddles have transition-state theory's rates, and bonds that break without one a ceiling, from rejoining at every collision. The rates are for 10 Pa of the vapour in 100 Pa of N2, and are forward ones alone, so less is lost where the products rejoin. Surfaces, chains and routes of several steps aren't counted, and can be far faster. Against 5 measured rates of silanes' and aluminium alkyls' eliminations at high pressure, the rates were off by a mean factor of 18.1 in ωB97M-V, 19.8 in PBE0-D3(BJ) and 86.0 in r²SCAN-D4. As free-energy barriers, in ωB97M-V, 8 differences between them of over 0.2 eV (0.68 on average) were 29% off, and 100% had the right sign. So ωB97M-V missed our pass mark (tenfold, with differences under 50% off and 85% right in sign). No transition metal's rate was checked, nor the slowing at low pressure. These rates aren't in the simulation.", "[RhCl(CO)2]2": {"fastest_at_400_°C": "Rh2Cl2(CO)4 → Rh2Cl2(CO)3 + CO", "log10 of a ceiling on the calculated channels' forward rate per second at 200, 300 and 400 °C": {"ωB97M-V": [-3.2, 0.6, 3.3], "PBE0-D3(BJ)": [-6.4, -2.0, 1.1], "r²SCAN-D4": [-8.6, -3.8, -0.5], "ωB97M(2)": [-6.1, -1.8, 1.2]}, "notes_on_the_results": {"doubts": ["The splitting of Rh2Cl2(CO)4 isn't counted as decomposition. In ωB97M-V, under 0.1% of the formula units in 10 Pa are single RhCl(CO)2 at 100 °C, and 0.156% at 400 °C. The total lacks their reactions with each other, and the oligomers' own channels, but for a neutral ligand's loss."]}}, "HCHO": {"fastest_at_400_°C": "HCHO → CO + H2", "log10 of the calculated channels' forward rate per second at 200, 300 and 400 °C": {"ωB97M-V": [-27.2, -20.6, -16.0], "PBE0-D3(BJ)": [-26.6, -20.1, -15.5], "r²SCAN-D4": [-25.1, -18.9, -14.5], "ωB97M(2)": [-28.1, -21.3, -16.5], "CCSD(T)": [-27.1, -20.5, -15.9]}}}}, "simulated_growth": {"about": "Simulated every 25 °C. Growth is the metal's atoms a nm² in the last cycle, and counts from 0.15. It's unlimited, as in chemical vapour deposition, if it's over 30 or if a dose of the precursor by itself still deposits over a quarter as much after 200 to 1,900 s of it, on the shared steps, which lack any traps or routes that this cycle's add. That deposit may then still be changing, by tenfold or more. What one reactant deposits otherwise is named at about that share, and etching is a net loss of the metal. Such rates assume an endless supply of gas. Self-limited growth needn't be saturated, since the cycle may clear the residues that stop a reactant by itself. A window is where growth is self-limited, the metal's share of the deposit is within 9 at.% of the film's, the precursor doesn't go on depositing with its residues, and no foreign solid is named. One is named only if it's favoured at the end of every dose (in unlimited growth, of the precursor's), among the elements and the incomplete set of compounds, nearly all binary, that were calculated. The face also has to hold over one atom a nm² of each of its foreign elements, even if only in whole ligands, so a solid may be favoured within a window too. Of several, the one that gains most for each of its atoms is named, though another may be more stable. All four functionals put every checked deposition from a halide, a carbonyl or RuO4 too far uphill, by about half of its enthalpy's mean size, so a lack of growth, or etching, may be false even where they agree.", "doubt": "The precursor's carbon has no sink in the model's main runs, so any that stays shuts the face, and limits the growth by assumption. A lack of deposition by the precursor alone, or a window's upper end, is therefore no sign that it's stable. In the other limit, if its carbon can also become graphite with no barrier, which may be too easy, the precursor alone first goes on depositing at 250 °C in rev-vdW-DF2. Only bare C atoms and chains become graphite, so any other fragments can jam the face, and delay that by over 100 K. RhCl3 (which is assumed to be as volatile as RhI3) leaves as fast as its vapour pressure in the model allows at 475 to 650 °C in rev-vdW-DF2; 550 to 650 °C in r²SCAN+rVV10; 525 to 650 °C in optB88-vdW. That rate is an upper bound, and the pressure can be several powers of ten off, so any etching, onset or end of growth there is unsure.", "rev-vdW-DF2": {"outcomes": {"50 to 100 °C": "no growth of Rh", "125 to 275 °C": "self-limited growth", "300 to 575 °C": "unlimited growth", "600 to 650 °C": "unlimited growth, with solid C favoured"}, "°C": [100, 150, 200, 250, 300, 350, 400], "Rh in a cycle": [0.059, 3.3, 5.6, 6.1, 10, 35, 230], "Rh from the precursor alone, with no sink for its carbon": [0.021, 0, 0.0092, 0.24, 3.5, 29, 220], "Rh from the precursor alone, if its residues can form solids, and its carbon graphite, with no barrier": [0.021, 0, 0.0092, 0.24, 3.5, 29, 220], "C left in broken ligands by its first dose": [0, 0, 0, 0, 0, 0, 0], "at_100_°C_where_the_cycles_give_no_growth": {"left_on_each_nm2": {"CO*": 12, "H*": 0.14}, "most_limiting_step": "CO* → CO(g), in the dose and purge of HCHO. Its barrier on the bare face is 2.10 eV. Made ten times faster both ways, it raises the growth a few cycles later from 0.059 to 0.27, the most of 10 tried that pile up no residue. Over the last 20 of 200 more cycles the mean growth is 0.27 with that haste, and 0.059 without."}}, "r²SCAN+rVV10": {"outcomes": {"50 to 125 °C": "no growth of Rh", "150 to 325 °C": "self-limited growth", "350 to 650 °C": "unlimited growth"}, "°C": [100, 150, 200, 250, 300, 350, 400], "Rh in a cycle": [0, 0.34, 6.5, 5.7, 6.0, 8.3, 21], "Rh from the precursor alone, with no sink for its carbon": [0.019, 0, 0, 0.009, 0.17, 2.2, 15], "Rh from the precursor alone, if its residues can form solids, and its carbon graphite, with no barrier": [0.019, 0, 0, 0.009, 0.17, 2.2, 15], "C left in broken ligands by its first dose": [0, 0, 0, 0, 0, 0, 0], "at_125_°C_where_the_cycles_give_no_growth": {"left_on_each_nm2": {"CO*": 12, "H*": 4.0}, "most_limiting_step": "CO* → CO(g), in the dose and purge of HCHO. Its barrier on the bare face is 2.30 eV. Made ten times faster both ways, it raises the growth a few cycles later from 0.057 to 0.33, the most of 9 tried that pile up no residue. Over the last 20 of 200 more cycles the mean growth is 0.33 with that haste, and 0.057 without."}}, "optB88-vdW": {"outcomes": {"50 to 75 °C": "no growth of Rh", "100 to 275 °C": "self-limited growth", "300 to 525 °C": "unlimited growth", "550 to 650 °C": "unlimited growth, with solid C favoured"}, "°C": [100, 150, 200, 250, 300, 350, 400], "Rh in a cycle": [0.16, 6.2, 5.6, 6.4, 9.8, 28, 170], "Rh from the precursor alone, with no sink for its carbon": [0, 0, 0.006, 0.18, 2.6, 22, 160], "Rh from the precursor alone, if its residues can form solids, and its carbon graphite, with no barrier": [0, 0, 0.006, 0.18, 2.6, 22, 160], "C left in broken ligands by its first dose": [0, 0, 0, 0, 0, 0, 0], "at_75_°C_where_the_cycles_give_no_growth": {"left_on_each_nm2": {"CO*": 12}, "most_limiting_step": "CO* → CO(g), in the dose and purge of HCHO. Its barrier on the bare face is 2.00 eV. Made ten times faster both ways, it raises the growth a few cycles later from 0.0059 to 0.022, the most of 9 tried that pile up no residue. Over the last 20 of 200 more cycles the mean growth is 0.022 with that haste, and 0.0059 without."}}, "RPBE": {"outcomes": {"50 to 100 °C": "no growth of Rh", "125 to 150 °C": "self-limited growth", "175 to 650 °C": "unlimited growth"}, "°C": [100, 150, 200, 250, 300, 350, 400], "Rh in a cycle": [0.11, 1.9, 11, 96, 540, 1700, 2500], "Rh from the precursor alone, with no sink for its carbon": [0.0086, 0.23, 6.5, 89, 540, 1700, 2500], "Rh from the precursor alone, if its residues can form solids, and its carbon graphite, with no barrier": [0.0086, 0.23, 6.5, 89, 540, 1700, 2500], "earlier_cycles_that_did_grow_where_the_last_doesn't,_if_ten_or_more": {"75 °C": 20}, "C left in broken ligands by its first dose": [0, 0, 0, 0, 0, 0, 0], "at_100_°C_where_the_cycles_give_no_growth": {"left_on_each_nm2": {"Cl*": 3.7, "RhCl3*": 1.2}, "most_limiting_step": "Cl* + H* → HCl*, in the dose and purge of HCHO. Its barrier on the bare face is 1.29 eV. Made ten times faster both ways, it raises the growth a few cycles later from 0.11 to 0.63, the most of 11 tried that pile up no residue. Over the last 20 of 200 more cycles the mean growth is 0.63 with that haste, and 0.11 without."}}, "rev-vdW-DF2, if every adsorbate crowds every other": {"50 to 150 °C": "no growth of Rh", "175 to 275 °C": "self-limited growth", "300 to 525 °C": "unlimited growth", "550 to 650 °C": "unlimited growth, with solid C favoured"}, "rev-vdW-DF2, if a metal atom can join or leave the film with one halogen, as at a kink": {"50 to 100 °C": "no growth of Rh", "125 to 250 °C": "self-limited growth", "275 to 575 °C": "unlimited growth", "600 to 650 °C": "unlimited growth, with solid C favoured"}}, "one_simulated_cycle": {"about": "Cycle 21 of rev-vdW-DF2's simulation at 200 °C, on each nm². Only the largest amounts are given.", "doses": [{"dose": "[RhCl(CO)2]2", "gases_given_off_less_taken_up": {"CO(g)": 25, "[RhCl(CO)2]2(g)": -4.1, "RhCl(CO)2(g)": -0.033}, "left_after_its_purge": {"RhCl3*": 2.7, "Cl*": 0.23}}, {"dose": "HCHO", "gases_given_off_less_taken_up": {"HCHO(g)": -20000, "H2(g)": 20000, "CO(g)": 20000, "HCl(g)": 5.6, "[RhCl(CO)2]2(g)": 1.3, "RhCl(CO)2(g)": 0.091}, "left_after_its_purge": {"CO*": 8.0}}]}, "simulated_window_up_to_400_°C": {"rev-vdW-DF2": "125 to 275 °C", "r²SCAN+rVV10": "150 to 325 °C", "optB88-vdW": "100 to 275 °C", "RPBE": "125 to 150 °C", "agreement": "All have one, and share 150 °C.", "rev-vdW-DF2, if every adsorbate crowds every other": "175 to 275 °C", "rev-vdW-DF2, if a metal atom can join or leave the film with one halogen, as at a kink": "125 to 250 °C", "what the precursor's own deposition leaves of each window if its carbon can also become graphite with no barrier": {"rev-vdW-DF2": "125 to 275 °C", "r²SCAN+rVV10": "150 to 325 °C", "optB88-vdW": "100 to 275 °C", "RPBE": "125 to 150 °C"}}}